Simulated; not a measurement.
{"formula": "Mg2TaIr3", "space_group": "Cmmm", "property": "plasma frequency and Fermi velocity", "method": {"name": "r²SCAN", "program": "The DFT code and BoltzTraP2 26.3.1", "known_error": "In our tests on 28 metals, its plasma frequencies missed the measured ones by 13% in the median and were mostly too high, most of all in the magnets Fe and FeSn, at 1.7 and 2.6 times the measured."}, "notes": ["BoltzTraP2 interpolated the bands from 9255 irreducible k-points. The sums over the Fermi surface are at 300 K, without spin–orbit coupling. The plasma frequency is Drude's, unscreened. All electrons are taken to have one mean free path λ, which isn't calculated. Correlations that make electrons heavier are left out."], "structure": {"cell": {"a": 4.432, "b": 13.288, "c": 6.209}, "sites": [["Mg", "2a", 0, 0, 0], ["Mg", "2d", 0, 0, 0.5], ["Mg", "4i", 0, 0.333, 0], ["Ta", "4j", 0, 0.339, 0.5], ["Ir", "4l", 0, 0.5, 0.2514], ["Ir", "8n", 0, 0.1695, 0.2578]], "relaxed_in": "r²SCAN", "starting_structure": "a calculated one from the Alexandria database"}, "values": {"plasma_frequency_eV": 2.86, "rms_fermi_velocity_1e5_m_per_s": 5.31, "resistivity_times_mean_free_path_1e-16_ohm_m2": 36.1, "lowest_plasma_frequency_eV": 1.89, "highest_plasma_frequency_eV": 3.25, "resistivity_times_mean_free_path_along_best_axis_1e-16_ohm_m2": 28.1, "resistivity_times_mean_free_path_along_worst_axis_1e-16_ohm_m2": 78.0}, "ground_state": {"method": "r²SCAN", "program": "dft", "energy_above_hull_meV_per_atom": 0, "magnetic_order": "none"}, "notes_on_the_results": {"notes": ["The plasma frequency is 3.25 eV along a, 3.21 along b and 1.89 along c, with a root mean square of 2.86. On their own k-mesh, these sums have 0.17 states per eV and atom at the Fermi level.", "The resistivity times λ is 28.1 × 10⁻¹⁶ Ω m² along a, 28.8 along b and 78.0 along c, with a harmonic mean of 36.1."]}, "run_times": {"this_property": ["r²SCAN single point with band energies, 23 runs (12 atoms, 270 k-points): from 9 s (bands at 83 k-points) to 42 s (bands at 1,028 k-points) on 16 vCPUs (AMD EPYC), summing to 8.4 min.", "BoltzTraP2, band interpolation and Boltzmann transport, 4 runs (12 atoms): from 6 s (6 bands, 192 irreducible k-points) to 13 s (8 bands, 1,283 irreducible k-points) on 4 vCPUs (AMD EPYC), summing to 36 s.", "BoltzTraP2, band interpolation and Boltzmann transport, 2 runs (12 atoms, 8 bands): 43 s (3,381 irreducible k-points) and 4.9 min (9,255 irreducible k-points) on 32 vCPUs (Intel Xeon).", "Together these used 5.3 vCPU-hours."]}}